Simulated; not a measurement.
{"formula": "BaSrCu10", "space_group": "Pmmm", "property": "relaxed structure and formation energy", "method": {"name": "r²SCAN", "program": "dft", "known_error": "On alloys and other crystals with few anions or none in our tests, it missed measured formation enthalpies by 0.05 eV per atom and volumes by 1.5% on average. Its competing phases and elements may have used any of our builds. Put on one zero, their energies agreed within 0.13 meV per atom in nine of ten, but about one magnetic run in fifty ended in another state."}, "notes": ["A learned potential took the relaxation's first steps, and DFT finished it. No distortion of lower symmetry was looked for, except any that an order of spins or orbitals brings, so the crystal may be unstable against one.", "The hull is built from a list of measured and predicted phases of these elements, in the same method. Most of those were relaxed by a learned potential and then loosely by DFT, which in a few left the potential's cell as it was.", "In our tests the cohesive energies of 22 transition metals missed by 0.4 eV per atom on average, and a compound carries its elements' errors in proportion.", "The states at the Fermi level are averaged over about 0.1 eV.", "A label such as Cu1 counts that element's sites, in the structure's order.", "The formation energy is relative to bcc Ba, fcc Sr (ferromagnetic in r²SCAN, unlike the real metal; the moments lower that metal by about 8 meV per Sr atom) and fcc Cu.", "Our list of phases has no other structure of this formula, so none was compared."], "values": {"formation_energy_eV_per_atom": 0.0, "energy_above_hull_meV_per_atom": 37, "cohesive_energy_eV_per_atom": 3.56, "band_gap_eV": 0.0, "states_at_fermi_level_per_eV_per_atom": 0.45, "unenhanced_sommerfeld_coefficient_mJ_per_K2_per_mol_of_atoms": 1.07, "density_g_per_cm3": 7.38, "volume_Å3_per_atom": 16.14, "magnetic_order": "none", "dimensions_of_bonding": 3, "is_polar": false, "nearest_neighbours_Å": {"Cu–Cu": 2.48, "Sr–Cu": 3.03, "Ba–Cu": 3.09}, "neighbours": {"Ba": "18 Cu at 3.09 to 3.37 Å and 2 Ba at 3.96 Å", "Sr": "18 Cu at 3.03 to 3.31 Å", "Cu1": "8 Cu (4 at 2.48 and 4 at 2.61 Å) and 4 Sr at 3.31 Å [icosahedron]", "Cu2": "8 Cu (4 at 2.53 and 4 at 2.71 Å) and 4 Ba at 3.31 Å [icosahedron]", "Cu3": "9 Cu (6 at 2.48 to 2.51 and 3 at 2.99 to 3.07 Å), 2 Sr at 3.05 Å and 1 Ba at 3.11 Å", "Cu4": "9 Cu (6 at 2.50 to 2.53 and 3 at 3.07 to 3.16 Å), 1 Sr at 3.03 Å and 2 Ba at 3.09 Å", "Cu5": "8 Cu at 2.50 to 2.71 Å, 2 Sr at 3.26 Å and 2 Ba at 3.37 Å [icosahedron]"}, "shortest_distances_of_other_pairs_Å": {"Sr–Sr": 3.96}, "lowest_mixture_of_other_formulas": [{"formula": "SrCu13", "space_group": "Fm-3c", "share_of_atoms": 0.7, "formation_energy_eV_per_atom": -0.031, "structure_is_by_analogy": true}, {"formula": "BaCu", "space_group": "P6_3/mmc", "share_of_atoms": 0.167, "formation_energy_eV_per_atom": -0.039, "structure_is_from": "the Materials Project"}, {"formula": "SrCu3", "space_group": "R-3m", "share_of_atoms": 0.133, "formation_energy_eV_per_atom": -0.062, "structure_is_from": "OQMD"}], "energy_above_that_mixture_meV_per_atom": 37}, "structure": {"cell": {"a": 3.959, "b": 5.313, "c": 9.207}, "sites": [["Ba", "1a", 0, 0, 0], ["Sr", "1g", 0, 0.5, 0.5], ["Cu", "1d", 0.5, 0, 0.5], ["Cu", "1f", 0.5, 0.5, 0], ["Cu", "2q", 0, 0, 0.3378], ["Cu", "2r", 0, 0.5, 0.1714], ["Cu", "4v", 0.5, 0.2545, 0.2575]], "relaxed_in": "r²SCAN", "before_relaxation": {"source": "a calculated one from the Alexandria database", "space_group": "Pmmm", "cell": {"a": 3.978, "b": 5.421, "c": 9.325}, "sites": [["Ba", "1a", 0, 0, 0], ["Sr", "1g", 0, 0.5, 0.5], ["Cu", "1d", 0.5, 0, 0.5], ["Cu", "1f", 0.5, 0.5, 0], ["Cu", "2q", 0, 0, 0.3387], ["Cu", "2r", 0, 0.5, 0.1723], ["Cu", "4v", 0.5, 0.254, 0.2573]]}}, "notes_on_the_results": {"notes": ["The relaxed crystal is itself among the listed phases, one from Alexandria.", "No lower state came from starting with parallel spins."]}, "run_times": {"relaxation_and_ground_state": ["The learned potential PET-MAD, first guess at the structure, which DFT may not use (12 atoms): 15 s on 4 vCPUs (AMD EPYC).", "r²SCAN single point, 5 runs (12 atoms): from 12 s (168 k-points, light settings) to 41 s (448 k-points) on 4 vCPUs, summing to 1.8 min.", "r²SCAN relaxation (12 atoms, 210 k-points, 5 steps): 14 s on 16 vCPUs (Intel Xeon).", "r²SCAN single point with band energies (12 atoms, 210 k-points, bands at 225 k-points): 18 s on 16 vCPUs (AMD EPYC).", "Together these used 17 vCPU-minutes."]}}